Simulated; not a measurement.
{"formula": "CsY(BH4)4", "space_group": "I4_1/a", "property": "phonon spectrum", "method": {"name": "harmonic phonons by finite displacements in r²SCAN", "program": "Our DFT code for the forces and phonopy 4.13 for the interpolation, with our own scripts for the force constants and sums", "known_error": "In our tests of r²SCAN, 11 of 136 crystals with a measured structure had an imaginary mode, and in 7 crystals whose lowest mode was at 20i to 73i cm⁻¹, VASP's lay within 9 cm⁻¹ of it."}, "notes": ["The force constants are from frozen waves at 4 distinct wavevectors, on a superlattice that is at least 15 Å across.", "The LO–TO splitting is from Born charges and ε∞ found by perturbation theory in our DFT code with r²SCAN.", "The zone's boundary is listed only where a wave doubles the cell.", "The dispersion's lines are in the reciprocal axes of the conventional cell, and run from Γ up to the wave that doubles the primitive cell. A point with * is interpolated, which is least sure for the lowest branches, and can make a real mode imaginary. At ζ = 0 the longitudinal modes have their shift for that direction. Only the lowest and the highest modes are listed, and … stands for the rest.", "A negative frequency is an imaginary one.", "Wavevectors q are in the reciprocal axes of the conventional cell.", "The remaining notes are on the crystal's structure and ground state.", "The gap in r²SCAN is typically 20 to 30% too narrow, by our tests."], "caution": "Some of these results are doubtful; see the notes after them.", "values": {"has_imaginary_modes": true, "most_imaginary_frequency_cm-1": -133, "most_imaginary_at": "Γ", "highest_frequency_cm-1": 2586, "optical_frequencies_at_gamma_cm-1": [-133, -105, 29, 29, 40, 40, 43, 46, 62, 64, 64, 67, 67, 84, 84, 95, 123, 139, 145, 145, 150, 150, 155, 159, 168, 173, 173, 173, 181, 190, 190, 192, 203, 406, 414, 414, 416, 416, 433, 435, 451, 469, 469, 473, 473, 476, 480, 504, 504, 504, 510, 510, 510, 522, 522, 526, 528, 1089, 1091, 1091, 1091, 1092, 1093, 1095, 1095, 1103, 1104, 1110, 1110, 1113, 1113, 1116, 1116, 1194, 1198, 1198, 1201, 1203, 1203, 1229, 1232, 1261, 1264, 1265, 1265, 1266, 1266, 1281, 1283, 1284, 1284, 1284, 1285, 1285, 1285, 1285, 1287, 2299, 2299, 2299, 2300, 2300, 2306, 2309, 2310, 2317, 2318, 2318, 2323, 2323, 2327, 2330, 2338, 2342, 2344, 2347, 2347, 2349, 2353, 2359, 2359, 2571, 2571, 2573, 2579, 2581, 2582, 2582, 2586], "frequencies_at_zone_boundary_cm-1": {"q = (1/2, 0, 1/2)": [-130, -117, 27, 27, 30, 32, 38, 40, 45, 45, 50, 54, 58, 63, 72, 81, 84, 90, 98, 108, 141, 146, 148, 148, 151, 153, 154, 156, 175, 180, 184, 188, 188, 191, 196, 196, 409, 411, 413, 421, 423, 442, 444, 448, 471, 472, 473, 475, 476, 478, 503, 504, 507, 508, 508, 511, 523, 524, 525, 526, 1089, 1090, 1091, 1093, 1093, 1094, 1094, 1096, 1103, 1104, 1111, 1113, 1113, 1114, 1115, 1115, 1194, 1196, 1201, 1203, 1203, 1212, 1230, 1231, 1262, 1263, 1264, 1265, 1266, 1266, 1283, 1283, 1284, 1284, 1284, 1284, 1285, 1285, 1285, 1286, 2299, 2299, 2300, 2302, 2303, 2306, 2306, 2307, 2317, 2318, 2320, 2323, 2324, 2326, 2334, 2338, 2340, 2342, 2347, 2350, 2352, 2357, 2358, 2359, 2572, 2573, 2574, 2577, 2581, 2583, 2584, 2585], "q = (1/2, 1/2, 0)": [-123, -123, 23, 23, 28, 28, 37, 37, 41, 41, 56, 56, 62, 62, 87, 87, 87, 87, 95, 95, 141, 141, 148, 148, 149, 149, 154, 154, 181, 181, 189, 189, 190, 190, 193, 193, 412, 412, 421, 421, 429, 429, 444, 444, 474, 474, 474, 474, 476, 476, 504, 504, 509, 509, 509, 509, 523, 523, 525, 525, 1089, 1089, 1092, 1092, 1094, 1094, 1095, 1095, 1103, 1103, 1112, 1112, 1113, 1113, 1115, 1115, 1194, 1194, 1203, 1203, 1207, 1207, 1231, 1231, 1262, 1262, 1266, 1266, 1266, 1266, 1283, 1283, 1284, 1284, 1285, 1285, 1285, 1285, 1285, 1285, 2300, 2300, 2301, 2301, 2303, 2303, 2306, 2306, 2317, 2317, 2322, 2322, 2325, 2325, 2335, 2335, 2340, 2340, 2352, 2352, 2356, 2356, 2356, 2356, 2573, 2573, 2575, 2575, 2583, 2583, 2585, 2585], "q = (0, 0, 1)": [-121, -121, 21, 21, 28, 28, 40, 40, 46, 46, 50, 50, 51, 51, 71, 71, 86, 86, 112, 112, 145, 145, 152, 152, 154, 154, 158, 158, 173, 173, 183, 183, 190, 190, 197, 197, 412, 412, 418, 418, 431, 431, 445, 445, 470, 470, 473, 473, 477, 477, 504, 504, 507, 507, 511, 511, 524, 524, 526, 526, 1090, 1090, 1091, 1091, 1093, 1093, 1095, 1095, 1103, 1103, 1110, 1110, 1114, 1114, 1117, 1117, 1198, 1198, 1202, 1202, 1203, 1203, 1230, 1230, 1263, 1263, 1265, 1265, 1266, 1266, 1283, 1283, 1283, 1283, 1284, 1284, 1285, 1285, 1286, 1286, 2298, 2298, 2301, 2301, 2307, 2307, 2308, 2308, 2317, 2317, 2322, 2322, 2324, 2324, 2339, 2339, 2342, 2342, 2347, 2347, 2351, 2351, 2359, 2359, 2571, 2571, 2579, 2579, 2581, 2581, 2584, 2584]}, "dispersion_cm-1": {"(ζ, 0, 0)": {"ζ = 0": [-133, -105, 0, 0, 0, 29, 29, 40, 43, 46, 53, 62, 64, 64, 67, 68, 84, 84, 95, 123, "…", 2577, 2579, 2581, 2582, 2582, 2586], "ζ = 1/2*": [-129, -117, 25, 30, 31, 31, 39, 40, 42, 45, 51, 52, 60, 61, 72, "…", 2577, 2582, 2582, 2584, 2585], "ζ = 1": [-121, -121, 21, 21, 27, 27, 40, 40, 46, 46, 50, 50, 51, 51, 71, 71, 86, 86, 112, 112, 145, 145, 152, 152, 154, 154, 158, 158, 173, 173, "…", 2359, 2359, 2571, 2571, 2579, 2579, 2581, 2581, 2584, 2584]}, "(ζ, ζ, 0)": {"ζ = 0": [-133, -105, 0, 0, 0, 29, 29, 40, 43, 46, 53, 62, 64, 64, 67, 68, 84, 84, 95, 123, "…", 2577, 2579, 2581, 2582, 2582, 2586], "ζ = 1/4*": [-131, -113, 18, 22, 31, 35, 35, 37, 45, 46, 54, 55, 58, 63, 73, "…", 2576, 2582, 2582, 2584, 2585], "ζ = 1/2": [-123, -123, 23, 23, 28, 28, 37, 37, 41, 41, 56, 56, 62, 62, 87, 87, 87, 87, 95, 95, 141, 141, 148, 148, 149, 149, 154, 154, 181, 181, "…", 2356, 2356, 2573, 2573, 2575, 2575, 2583, 2583, 2585, 2585]}, "(0, 0, ζ)": {"ζ = 0": [-133, -105, 0, 0, 0, 29, 29, 40, 40, 43, 53, 62, 64, 64, 67, 67, 84, 84, 95, 123, 145, 145, 150, 150, "…", 2579, 2579, 2581, 2582, 2582, 2586], "ζ = 1/2*": [-130, -110, 14, 14, 22, 27, 27, 43, 43, 44, 52, 57, 57, 58, 70, 70, 85, 85, 100, 121, 145, 145, "…", 2579, 2579, 2581, 2581, 2582, 2585], "ζ = 1": [-121, -121, 21, 21, 27, 27, 40, 40, 46, 46, 50, 50, 51, 51, 71, 71, 86, 86, 112, 112, 145, 145, 152, 152, 154, 154, 158, 158, 173, 173, "…", 2359, 2359, 2571, 2571, 2579, 2579, 2581, 2581, 2584, 2584]}}, "density_of_states": {"bin_width_cm-1": 200, "percent_of_modes": [26, 0, 18, 0, 0, 14, 17, 0, 0, 0, 0, 18, 6], "percent_imaginary": 1.5}, "mean_frequency_cm-1": null, "zero_point_energy_meV_per_atom": null, "vibrational_entropy_J_per_K_mol_atoms": null, "isochoric_heat_capacity_J_per_K_mol_atoms": null}, "structure": {"origin_choice": 2, "cell": {"a": 7.576, "c": 18.629}, "sites": [["Cs", "4a", 0, 0.25, 0.125], ["Y", "4b", 0, 0.25, 0.625], ["B", "16f", 0.1124, -0.0022, 0.6962], ["H", "16f", 0.0435, 0.4712, 0.7099], ["H", "16f", 0.1203, 0.4681, 0.369], ["H", "16f", 0.1271, 0.0801, 0.9805], ["H", "16f", 0.1151, 0.446, 0.543]], "relaxed_in": "r²SCAN", "starting_structure": "a calculated one from the Materials Project"}, "ground_state": {"method": "r²SCAN", "program": "our DFT code", "energy_above_hull_meV_per_atom": 0, "magnetic_order": "none"}, "notes_on_the_results": {"notes": ["There are imaginary modes at 4 of the 4 wavevectors that were calculated. The lowest calculated mode is 133i cm⁻¹ at Γ. It has 99% of its kinetic energy on H. H moves furthest. So the crystal would distort at 0 K, unless zero-point motion prevents it. Heat can make such a structure stable, which harmonic phonons can't show.", "The optical frequencies at Γ are without the shift of the longitudinal modes, which takes none above the highest.", "The sums over the modes don't count as values, since they need every mode to be real. With every imaginary mode, which is 1.5% of all, taken as a real one of the same size, the sums over the zone give a mean frequency of 1057 cm⁻¹, a zero-point energy of 196.6 meV per atom, and at 298 K an entropy of 14.4 and a heat capacity of 10.4 J/(K·mol of atoms). The lowest gap in the spectrum runs from 123 to 139 cm⁻¹."]}, "run_times": {"this_property": ["Our DFT code, r²SCAN single point, 151 runs: from 10 s (44 atoms, 4×4×4 k-mesh) to 43 s (88 atoms, 32 k-points) on 16 vCPUs (AMD EPYC), summing to 70 min.", "Our DFT code, r²SCAN DFPT permittivity and Born charges with their ground state (44 atoms, 3×3×3 k-mesh, further k-points of its own for the field's response): 14 s on 16 vCPUs (AMD EPYC).", "phonopy, phonon spectrum and thermal properties from given force constants (44 atoms): 18 s on 4 vCPUs (AMD EPYC).", "phonopy, phonon density of states from given force constants (44 atoms): 8 s on 4 vCPUs (AMD EPYC).", "phonopy, phonon dispersion from given force constants (44 atoms): 2 s on 4 vCPUs (AMD EPYC).", "Together these used 19 vCPU-hours."]}}